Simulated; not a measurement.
{"formula": "C8H12Cl3N5Os", "space_group": "C2/c", "property": "refractive index and optical absorption", "method": {"name": "r²SCAN+rVV10 by independent particles, moved to HSE06's gap, without excitons, local fields, phonons or spin–orbit coupling", "program": "dft", "known_error": "In our tests on three crystals of molecules or rare-gas atoms the refractive index was 6 to 9% too high, partly because their relaxed cells are denser than the measured ones."}, "notes": ["If p, d or f levels of Os form a band edge, spin–orbit coupling mixes them, which can brighten a weak or forbidden transition, though not one that parity forbids, and can shrink the spread between polarisations.", "If this gap lies between the filled and the empty d levels of Os, excitations within that shell can absorb light far below it.", "The onsets rest on HSE06's gap, which is too narrow in such crystals, and leave out excitons, which lower a real edge and so take back much of that error, or reverse it. In our two tests, that gap lay 0.3 and 0.4 eV above the measured edge of absorption.", "Coordinates of k are in the reciprocal axes of the conventional cell.", "The remaining notes are on the crystal's structure and ground state.", "In a crystal of molecules, the gap in r²SCAN+rVV10 was typically 35 to 45% narrower than by G₀W₀ in our tests."], "caution": "Some of these results are doubtful; see the notes after them.", "structure": {"cell": {"a": 9.885, "b": 15.028, "c": 8.66, "beta": 96.46}, "sites": [["Os", "4e", 0, 0.1751, 0.25], ["C", "8f", 0.1146, 0.3451, 0.9228], ["C", "8f", 0.1556, 0.4617, 0.1472], ["C", "8f", 0.1936, 0.4021, 0.0227], ["C", "8f", 0.2021, 0.3095, 0.8241], ["N", "4e", 0, 0.2838, 0.25], ["N", "8f", 0.1721, 0.1581, 0.1381], ["N", "8f", 0.1792, 0.1029, 0.0165], ["H", "8f", 0.0077, 0.3317, 0.9239], ["H", "8f", 0.0452, 0.4659, 0.1397], ["H", "8f", 0.0952, 0.0699, 0.9662], ["H", "8f", 0.1833, 0.2632, 0.7287], ["H", "8f", 0.1943, 0.4368, 0.2624], ["H", "8f", 0.198, 0.4719, 0.6353], ["Cl", "4e", 0, 0.0026, 0.25], ["Cl", "8f", 0.1348, 0.154, 0.4896]], "relaxed_in": "r²SCAN+rVV10", "starting_structure": "a measured one from the Crystallography Open Database"}, "values": {"refractive_index_at_long_wavelengths": 1.83, "electronic_permittivity": 3.35, "refractive_index_at_589_nm": 1.88, "refractive_index_at_589_nm_by_polarisation": {"at 34° from c": 1.86, "along b": 1.88, "at 28° from a": 1.9}, "birefringence_at_long_wavelengths": 0.022, "birefringence_at_589_nm": 0.037, "abbe_number": 21, "onset_of_direct_absorption_at_1_per_μm_eV": 3.32, "onset_above_band_gap_eV": 0.03, "onset_of_direct_absorption_at_10_per_μm_eV": 4.16, "direct_absorption_at_589_nm_per_μm": 0, "efficiency_of_an_ideal_solar_cell_0.5_μm_thick_by_direct_absorption_percent": 1.7}, "ground_state": {"method": "r²SCAN+rVV10", "program": "dft", "energy_above_hull_meV_per_atom": 285, "magnetic_order": "none"}, "notes_on_the_results": {"notes": ["Every transition is moved up by 1.12 eV, which makes the least direct gap 3.32 eV, as in HSE06. The band gap in HSE06 is 3.29 eV, and without phonons nothing is absorbed between the two.", "The transition across r²SCAN+rVV10's least direct gap, at the zone-boundary point k = (0.5, 0.5, −0.5), is weak: its Kane energy 2|p|²/m is 0.11 eV, as a mean over polarisations. The first transition at that point whose mean Kane energy is 1 eV or more lies 2.50 eV higher.", "Some polarisation reaches 1 per μm at 3.32 eV, and at 3.43 eV all of them do, a spread of 0.11 eV. The first polarisation lies at 28° from a and the last along b, 90° apart.", "Up to 10 eV, the mean ε₂, smoothed by 0.1 eV, has 6 peaks, of which the lowest in energy and the most prominent are 0.66 at 3.4 eV, 3.2 at 6.6 eV, 6.3 at 7.6 eV and 3.9 at 8.3 eV.", "The mean indices, the absorption, its onsets and the efficiency are from n and k averaged over the three principal polarisations, whose permittivities are the eigenvalues of the complex tensor. The electronic permittivity is the mean of those eigenvalues in the static limit, and so needn't be the mean index squared.", "Spin–orbit coupling, which is left out, narrows the least direct gap by 0.06 eV, and may move the onsets by as much.", "The remaining notes are on the crystal's structure and ground state.", "Its volume ends 6% smaller than in the measured structure from which it began. The calculation leaves out thermal and zero-point expansion."]}, "run_times": {"this_property": ["HSE06 single point with band energies (58 atoms, 3×3×3 k-mesh, bands at 7 k-points): 62 s on 32 vCPUs (Intel Xeon).", "r²SCAN+rVV10 single point with independent-particle optics (58 atoms, 30 k-points, 265 bands, k·p interpolation between the k-points): 27 s on 16 vCPUs (AMD EPYC).", "r²SCAN+rVV10 single point with independent-particle optics (58 atoms, 30 k-points, 1 k-point for the optics, 87 empty bands): 17 s on 16 vCPUs (AMD EPYC).", "Together these used 45 vCPU-minutes."]}}